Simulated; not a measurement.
{"formula": "Rb2Zn3S4", "space_group": "Ibam", "property": "phonon spectrum", "method": {"name": "harmonic phonons by finite displacements in r²SCAN", "program": "The DFT code for the forces and phonopy 4.13 for the interpolation, with our own scripts for the force constants and sums", "known_error": "In our tests of r²SCAN on insulators without moments, the highest optical frequency at Γ, without any longitudinal shift, was typically 1.3% from the measured one (91 crystals) and the entropy at 298 K 1.2% (62), with nine in ten within about 6 and 4%, but one soft polar mode was 30% too low."}, "notes": ["The force constants are from frozen waves at 5 distinct wavevectors, on a superlattice that is at least 11 Å across.", "The LO–TO splitting is from Born charges and ε∞ found by perturbation theory with r²SCAN.", "The sums over the modes are given whether or not the crystal survives to each temperature, and leave out anharmonicity and thermal expansion.", "An instability between the calculated wavevectors could be missed, as could a weak one to a uniform strain.", "The Debye temperature is that of a Debye spectrum with the same mean frequency, and can lie far from the usual one, which rests on the sound waves.", "The dispersion's lines are in the reciprocal axes of the conventional cell, and run from Γ up to the wave that doubles the primitive cell. A point with * is interpolated, which is least sure for the lowest branches, and can make a real mode imaginary. At ζ = 0 the longitudinal modes have their shift for that direction.", "Wavevectors q are in the reciprocal axes of the conventional cell.", "The remaining notes are on the crystal's structure and ground state.", "The gap in r²SCAN is typically 20 to 30% too narrow, by our tests."], "structure": {"cell": {"a": 5.747, "b": 11.108, "c": 13.54}, "sites": [["Rb", "8j", 0.2337, 0.379, 0], ["Zn", "4a", 0, 0, 0.25], ["Zn", "8g", 0, 0.2754, 0.25], ["S", "16k", 0.2218, 0.1326, 0.1517]], "relaxed_in": "r²SCAN", "starting_structure": "a calculated one from the Materials Project"}, "values": {"has_imaginary_modes": false, "highest_frequency_cm-1": 337, "optical_frequencies_at_gamma_cm-1": [59, 59, 59, 59, 62, 63, 66, 66, 74, 77, 77, 82, 90, 91, 92, 95, 100, 100, 100, 100, 103, 108, 117, 130, 156, 159, 161, 184, 187, 192, 194, 196, 206, 218, 229, 253, 264, 264, 266, 270, 274, 279, 281, 287, 301, 307, 309, 311, 312, 312, 337], "frequencies_at_zone_boundary_cm-1": {"q = (0, 0, 1)": [35, 41, 48, 54, 56, 59, 63, 64, 65, 74, 75, 76, 77, 78, 80, 81, 86, 90, 94, 97, 97, 98, 101, 101, 109, 116, 130, 154, 157, 162, 185, 186, 191, 193, 197, 211, 218, 232, 255, 260, 261, 264, 279, 280, 281, 283, 286, 298, 312, 314, 314, 320, 329, 329], "q = (0, 1/2, 1/2)": [37, 37, 44, 44, 58, 58, 64, 64, 68, 68, 72, 72, 73, 73, 80, 80, 90, 90, 94, 94, 99, 99, 104, 104, 111, 111, 146, 146, 159, 159, 186, 186, 195, 195, 211, 211, 226, 226, 258, 258, 264, 264, 279, 279, 283, 283, 295, 295, 311, 311, 312, 312, 332, 332], "q = (1/2, 1/2, 0)": [49, 54, 55, 55, 56, 57, 62, 64, 67, 68, 68, 74, 79, 83, 84, 84, 95, 96, 97, 100, 101, 105, 109, 109, 110, 111, 123, 125, 142, 144, 190, 191, 199, 200, 204, 205, 222, 226, 248, 254, 263, 265, 275, 284, 284, 293, 296, 300, 302, 306, 308, 311, 328, 337], "q = (1/2, 0, 1/2)": [51, 51, 55, 55, 60, 60, 66, 66, 69, 69, 76, 76, 78, 78, 84, 84, 86, 86, 94, 94, 102, 102, 108, 108, 113, 113, 128, 128, 143, 143, 190, 190, 201, 201, 205, 205, 223, 223, 257, 257, 258, 258, 276, 276, 295, 295, 298, 298, 301, 301, 311, 311, 333, 333]}, "dispersion_cm-1": {"(ζ, 0, 0)": {"ζ = 0": [0, 0, 0, 59, 59, 59, 61, 62, 63, 66, 70, 74, 77, 77, 82, 90, 91, 93, 95, 100, 100, 100, 100, 103, 108, 117, 129, 155, 159, 161, 184, 187, 194, 196, 206, 218, 220, 229, 253, 264, 264, 266, 270, 279, 281, 281, 301, 307, 309, 311, 312, 312, 330, 337], "ζ = 1/2*": [51, 51, 53, 59, 59, 61, 64, 64, 68, 72, 75, 78, 78, 79, 82, 84, 85, 89, 89, 94, 102, 103, 107, 109, 113, 113, 127, 129, 142, 145, 189, 191, 200, 202, 204, 206, 222, 225, 250, 253, 265, 265, 270, 279, 289, 296, 298, 298, 300, 303, 310, 312, 329, 337], "ζ = 1": [35, 41, 48, 54, 56, 59, 63, 64, 65, 74, 75, 76, 77, 78, 80, 81, 86, 90, 94, 97, 97, 98, 101, 101, 109, 116, 130, 154, 157, 162, 185, 186, 191, 193, 197, 211, 218, 232, 255, 260, 261, 264, 279, 280, 281, 283, 286, 298, 312, 314, 314, 320, 329, 329]}, "(0, ζ, 0)": {"ζ = 0": [0, 0, 0, 59, 59, 59, 59, 62, 63, 66, 66, 77, 77, 77, 82, 90, 91, 92, 95, 100, 100, 100, 100, 103, 108, 117, 129, 156, 159, 161, 184, 187, 192, 196, 206, 218, 229, 230, 253, 264, 266, 270, 274, 279, 281, 286, 287, 307, 309, 311, 312, 312, 325, 337], "ζ = 1/2*": [30, 37, 53, 53, 53, 55, 56, 63, 64, 66, 73, 73, 77, 78, 80, 84, 84, 88, 92, 95, 98, 100, 104, 104, 110, 112, 145, 147, 158, 159, 184, 188, 195, 195, 207, 215, 224, 230, 256, 257, 262, 268, 280, 281, 281, 286, 291, 299, 305, 310, 313, 323, 324, 334], "ζ = 1": [35, 41, 48, 54, 56, 59, 63, 64, 65, 74, 75, 76, 77, 78, 80, 81, 86, 90, 94, 97, 97, 98, 101, 101, 109, 116, 130, 154, 157, 162, 185, 186, 191, 193, 197, 211, 218, 232, 255, 260, 261, 264, 279, 280, 281, 283, 286, 298, 312, 314, 314, 320, 329, 329]}, "(0, 0, ζ)": {"ζ = 0": [0, 0, 0, 59, 59, 59, 59, 62, 63, 66, 66, 74, 77, 77, 82, 91, 92, 95, 100, 100, 100, 100, 103, 108, 117, 118, 129, 155, 159, 161, 186, 187, 192, 194, 196, 206, 218, 229, 253, 264, 264, 266, 274, 279, 281, 282, 287, 301, 309, 311, 312, 312, 328, 337], "ζ = 1/2*": [21, 24, 44, 55, 56, 60, 61, 62, 62, 67, 70, 71, 77, 79, 83, 87, 88, 95, 98, 98, 100, 100, 101, 106, 111, 116, 130, 154, 158, 161, 186, 186, 191, 195, 196, 208, 218, 230, 255, 261, 262, 269, 274, 280, 280, 283, 286, 299, 312, 312, 313, 315, 329, 334], "ζ = 1": [35, 41, 48, 54, 56, 59, 63, 64, 65, 74, 75, 76, 77, 78, 80, 81, 86, 90, 94, 97, 97, 98, 101, 101, 109, 116, 130, 154, 157, 162, 185, 186, 191, 193, 197, 211, 218, 232, 255, 260, 261, 264, 279, 280, 281, 283, 286, 298, 312, 314, 314, 320, 329, 329]}}, "density_of_states": {"bin_width_cm-1": 20, "percent_of_modes": [0, 2, 9, 15, 14, 8, 3, 5, 0, 7, 5, 3, 3, 7, 8, 7, 4]}, "mean_frequency_cm-1": 165, "mean_frequency_by_element_cm-1": {"Rb": 69, "Zn": 144, "S": 229}, "debye_temperature_of_the_mean_frequency_K": 316, "widest_gap_cm-1": 22, "branch_groups": [{"branches": 30, "range_cm-1": [0, 162], "kinetic_energy_percent": {"Zn": 44, "Rb": 40, "S": 17}}, {"branches": 8, "range_cm-1": [184, 232], "kinetic_energy_percent": {"S": 79, "Zn": 21}}, {"branches": 16, "range_cm-1": [248, 337], "kinetic_energy_percent": {"S": 80, "Zn": 20}}], "zero_point_energy_meV_per_atom": 30.7, "vibrational_free_energy_meV_per_atom": {"50 K": 30, "100 K": 25, "200 K": 3, "298 K": -30, "600 K": -172, "1000 K": -421}, "vibrational_entropy_J_per_K_mol_atoms": {"50 K": 5.4, "100 K": 14.0, "200 K": 27.3, "298 K": 36.3, "600 K": 53.1, "1000 K": 65.7}, "isochoric_heat_capacity_J_per_K_mol_atoms": {"50 K": 9.0, "100 K": 16.0, "200 K": 21.6, "298 K": 23.3, "600 K": 24.5, "1000 K": 24.8}, "isochoric_specific_heat_at_298_K_J_per_g_K": 0.424, "mean_on_site_force_constant_N_per_m": {"Rb": 26, "Zn": 104, "S": 111}, "rms_displacement_along_one_axis_at_298_K_Å": {"Rb": 0.151, "Zn": 0.116, "S": 0.112}, "rms_displacement_along_one_axis_at_0_K_Å": {"Rb": 0.056, "Zn": 0.049, "S": 0.055}, "rms_displacement_by_axis_at_298_K_Å": {"Rb": {"a": 0.156, "b": 0.141, "c": 0.154}, "Zn": {"a": 0.11, "b": 0.115, "c": 0.124}, "S": {"a": 0.111, "b": 0.111, "c": 0.114}}}, "ground_state": {"method": "r²SCAN", "program": "dft", "energy_above_hull_meV_per_atom": 0, "magnetic_order": "none"}, "notes_on_the_results": {"notes": ["The optical frequencies at Γ are without the shift of the longitudinal modes, which takes none above the highest.", "The zone's boundary is listed only where a wave doubles the cell. The softest mode there has 61% of its kinetic energy on Zn and 37% on S, and moves the atoms mostly along a."]}, "run_times": {"this_property": ["r²SCAN single point, 68 runs: from 12 s (18 atoms, 64 k-points) to 35 s (36 atoms, 32 k-points) on 16 vCPUs, summing to 29 min.", "r²SCAN DFPT permittivity and Born charges with their ground state (18 atoms, 24 k-points, further k-points of its own for the field's response): 35 s on 16 vCPUs (Intel Xeon).", "phonopy, phonon spectrum and thermal properties from given force constants (18 atoms): 6 s on 4 vCPUs (AMD EPYC).", "phonopy, phonon density of states from given force constants (18 atoms): 3 s on 4 vCPUs (AMD EPYC).", "phonopy, phonon dispersion from given force constants (18 atoms): 2 s on 4 vCPUs (AMD EPYC).", "Together these used 7.9 vCPU-hours."]}}